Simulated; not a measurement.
{"formula": "Ge4Te3S", "space_group": "P2/c", "property": "infrared spectrum", "method": {"name": "r²SCAN+rVV10, from the harmonic vibrations at Γ and the Born charges, with the response to a field in r²SCAN", "program": "dft", "known_error": "In our tests of r²SCAN on 200 measured infrared and Raman lines of 41 crystals, half of the frequencies were within 1.6% and nine in ten within 7%, soft ones worst, but no intensity was compared with a measurement."}, "notes": ["By symmetry, the optical modes are 10Ag + 14Bg, seen in Raman spectra alone; and 9Au + 12Bu, seen in infrared spectra alone.", "Only a few kinds of bond are examined in naming a mode's motion, so it may also stretch others.", "The lines are at their harmonic, transverse frequencies, and a negative one is imaginary. Stability away from Γ wasn't calculated. Intensities are areas, averaged over directions and for a mole of the formula as it's written. A relative one has the largest as 100, and is null where symmetry forbids the line. Brackets give the direction of the field that is absorbed. Only the main shares of the kinetic energy are given.", "The values leave out spin–orbit coupling."], "caution": "Some of these results are doubtful; see the notes after them.", "structure": {"cell": {"a": 7.114, "b": 8.612, "c": 7.163, "beta": 110.44}, "sites": [["Ge", "4g", 0.2469, 0.1478, 0.4915], ["Ge", "4g", 0.2774, 0.3375, 0.0244], ["Te", "2e", 0, 0.3674, 0.25], ["Te", "2e", 0, 0.8782, 0.25], ["Te", "2f", 0.5, 0.622, 0.25], ["S", "2f", 0.5, 0.1541, 0.25]], "relaxed_in": "r²SCAN+rVV10", "starting_structure": "a calculated one from the Alexandria database"}, "values": {"infrared_active_lines": 21, "strongest_line_cm-1": null, "as_calculated_for_the_unstable_structure": {"strongest_line_cm-1": null, "its_intensity_km_per_mol": null, "total_intensity_km_per_mol": 12615, "highest_polar_longitudinal_frequency_cm-1": 259, "lines": [{"frequency_cm-1": -104, "symmetry": "Bu (⊥ b)", "relative_intensity": 100, "raman_active": false, "kinetic_energy": "Ge 56%, S 26%, Te 18%"}, {"frequency_cm-1": -78, "symmetry": "Bg", "relative_intensity": null, "raman_active": true, "kinetic_energy": "Ge 66%, S 25%"}, {"frequency_cm-1": 25, "symmetry": "Bu (⊥ b)", "relative_intensity": 53, "raman_active": false, "kinetic_energy": "Ge 71%, Te 29%"}, {"frequency_cm-1": 38, "symmetry": "Bg", "relative_intensity": null, "raman_active": true, "kinetic_energy": "Ge 54%, Te 41%"}, {"frequency_cm-1": 49, "symmetry": "Bg", "relative_intensity": null, "raman_active": true, "kinetic_energy": "Ge 82%, Te 17%"}, {"frequency_cm-1": 57, "symmetry": "Ag", "relative_intensity": null, "raman_active": true, "kinetic_energy": "Ge 57%, Te 41%"}, {"frequency_cm-1": 58, "symmetry": "Bg", "relative_intensity": null, "raman_active": true, "kinetic_energy": "Ge 51%, Te 47%"}, {"frequency_cm-1": 68, "symmetry": "Bu (⊥ b)", "relative_intensity": 13, "raman_active": false, "kinetic_energy": "Ge 70%, Te 27%"}, {"frequency_cm-1": 71, "symmetry": "Au (∥ b)", "relative_intensity": 10, "raman_active": false, "kinetic_energy": "Ge 66%, Te 34%"}, {"frequency_cm-1": 73, "symmetry": "Ag", "relative_intensity": null, "raman_active": true, "kinetic_energy": "Te 59%, Ge 41%"}, {"frequency_cm-1": 74, "symmetry": "Bg", "relative_intensity": null, "raman_active": true, "kinetic_energy": "Ge 70%, Te 23%"}, {"frequency_cm-1": 75, "symmetry": "Au (∥ b)", "relative_intensity": 0, "raman_active": false, "kinetic_energy": "Ge 52%, Te 48%"}, {"frequency_cm-1": 76, "symmetry": "Bu (⊥ b)", "relative_intensity": 6, "raman_active": false, "kinetic_energy": "Te 63%, Ge 36%"}, {"frequency_cm-1": 77, "symmetry": "Bg", "relative_intensity": null, "raman_active": true, "kinetic_energy": "Ge 61%, Te 36%"}, {"frequency_cm-1": 79, "symmetry": "Ag", "relative_intensity": null, "raman_active": true, "kinetic_energy": "Ge 93%"}, {"frequency_cm-1": 84, "symmetry": "Bg", "relative_intensity": null, "raman_active": true, "kinetic_energy": "Te 82%, Ge 17%"}, {"frequency_cm-1": 84, "symmetry": "Bu (⊥ b)", "relative_intensity": 3, "raman_active": false, "kinetic_energy": "Ge 61%, Te 30%"}, {"frequency_cm-1": 85, "symmetry": "Au (∥ b)", "relative_intensity": 13, "raman_active": false, "kinetic_energy": "Ge 67%, Te 27%"}, {"frequency_cm-1": 87, "symmetry": "Bu (⊥ b)", "relative_intensity": 3, "raman_active": false, "kinetic_energy": "Te 73%, Ge 18%"}, {"frequency_cm-1": 91, "symmetry": "Ag", "relative_intensity": null, "raman_active": true, "kinetic_energy": "Te 52%, Ge 39%"}, {"frequency_cm-1": 95, "symmetry": "Bg", "relative_intensity": null, "raman_active": true, "kinetic_energy": "Te 83%"}, {"frequency_cm-1": 99, "symmetry": "Bu (⊥ b)", "relative_intensity": 0, "raman_active": false, "kinetic_energy": "Ge 76%, Te 24%"}, {"frequency_cm-1": 99, "symmetry": "Bg", "relative_intensity": null, "raman_active": true, "kinetic_energy": "Ge 59%, Te 38%"}, {"frequency_cm-1": 100, "symmetry": "Ag", "relative_intensity": null, "raman_active": true, "kinetic_energy": "Ge 57%, Te 39%"}, {"frequency_cm-1": 111, "symmetry": "Au (∥ b)", "relative_intensity": 0, "raman_active": false, "kinetic_energy": "Te 64%, Ge 32%"}, {"frequency_cm-1": 114, "symmetry": "Au (∥ b)", "relative_intensity": 3, "raman_active": false, "kinetic_energy": "Ge 57%, Te 32%"}, {"frequency_cm-1": 115, "symmetry": "Ag", "relative_intensity": null, "raman_active": true, "kinetic_energy": "Te 60%, Ge 33%"}, {"frequency_cm-1": 115, "symmetry": "Bg", "relative_intensity": null, "raman_active": true, "kinetic_energy": "Te 78%, Ge 22%"}, {"frequency_cm-1": 115, "symmetry": "Bu (⊥ b)", "relative_intensity": 0, "raman_active": false, "kinetic_energy": "Te 90%"}, {"frequency_cm-1": 119, "symmetry": "Bu (⊥ b)", "relative_intensity": 0, "raman_active": false, "kinetic_energy": "Te 74%, Ge 26%"}, {"frequency_cm-1": 122, "symmetry": "Bg", "relative_intensity": null, "raman_active": true, "kinetic_energy": "Te 82%, Ge 17%"}, {"frequency_cm-1": 125, "symmetry": "Ag", "relative_intensity": null, "raman_active": true, "kinetic_energy": "Ge 91%"}, {"frequency_cm-1": 126, "symmetry": "Au (∥ b)", "relative_intensity": 3, "raman_active": false, "kinetic_energy": "Ge 92%"}, {"frequency_cm-1": 142, "symmetry": "Bu (⊥ b)", "relative_intensity": 6, "raman_active": false, "kinetic_energy": "S 41%, Ge 37%, Te 21%"}, {"frequency_cm-1": 143, "symmetry": "Bg", "relative_intensity": null, "raman_active": true, "kinetic_energy": "S 48%, Ge 30%, Te 22%"}, {"frequency_cm-1": 155, "symmetry": "Bu (⊥ b)", "relative_intensity": 5, "raman_active": false, "kinetic_energy": "Ge 43%, Te 39%, S 18%"}, {"frequency_cm-1": 158, "symmetry": "Bg", "relative_intensity": null, "raman_active": true, "kinetic_energy": "Ge 43%, Te 40%, S 16%"}, {"frequency_cm-1": 165, "symmetry": "Au (∥ b)", "relative_intensity": 2, "raman_active": false, "kinetic_energy": "Ge 83%, Te 16%"}, {"frequency_cm-1": 168, "symmetry": "Ag", "relative_intensity": null, "raman_active": true, "kinetic_energy": "Ge 79%, Te 21%"}, {"frequency_cm-1": 176, "symmetry": "Ag", "relative_intensity": null, "raman_active": true, "kinetic_energy": "Ge 81%, Te 16%"}, {"frequency_cm-1": 176, "symmetry": "Au (∥ b)", "relative_intensity": 2, "raman_active": false, "kinetic_energy": "Ge 81%, Te 17%"}, {"frequency_cm-1": 229, "symmetry": "Bu (⊥ b)", "relative_intensity": 18, "raman_active": false, "kinetic_energy": "S 82%, Ge 15%", "motion": "stretches Ge–S"}, {"frequency_cm-1": 230, "symmetry": "Bg", "relative_intensity": null, "raman_active": true, "kinetic_energy": "S 84%, Ge 15%", "motion": "stretches Ge–S"}, {"frequency_cm-1": 253, "symmetry": "Au (∥ b)", "relative_intensity": 6, "raman_active": false, "kinetic_energy": "S 70%, Ge 29%", "motion": "stretches Ge–S"}, {"frequency_cm-1": 257, "symmetry": "Ag", "relative_intensity": null, "raman_active": true, "kinetic_energy": "S 69%, Ge 29%", "motion": "stretches Ge–S"}]}}, "ground_state": {"method": "r²SCAN+rVV10", "program": "dft", "energy_above_hull_meV_per_atom": 79, "magnetic_order": "none"}, "notes_on_the_results": {"notes": ["The mode at 104i cm⁻¹ would give the strongest line if its frequency were real. No line or strength counts as a value, since the structure is unstable.", "The Born charges, as means over directions and each element's atoms, are 5.96 for Ge, −6.14 for Te and −5.42 for S. A line's dipole needn't follow from the mean Born charges, since their principal values run from 2.43 to 8.60 for Ge, from −8.73 to −2.05 for Te and from −7.70 to −2.94 for S.", "An imaginary frequency means that in r²SCAN+rVV10 the crystal would distort along that vibration. Moving the atoms along the vibration at 104i cm⁻¹ would lower the space group to Pc.", "The remaining notes are on the crystal's structure and ground state.", "In r²SCAN+rVV10, a gap as narrow as this crystal's is often half the real one, or less."]}, "run_times": {"this_property": ["r²SCAN+rVV10 finite-difference Γ-point phonons with their ground state (16 atoms, 120 k-points): 18 s on one H100 GPU.", "r²SCAN DFPT permittivity and Born charges with their ground state (16 atoms, 120 k-points, 960-point k-mesh for the density and further k-points of its own for the field's response): 27 s on one H100 GPU.", "Together these used 45 s of an H100."]}}